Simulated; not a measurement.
{"formula": "C15H14FeO4", "space_group": "Cc", "property": "orbital make-up of the electronic states", "method": {"name": "r²SCAN+rVV10, with Löwdin's projections of the states", "program": "our DFT code", "known_error": "In our tests on 61 crystals, our DFT code and VASP agreed within 0.05 eV on a centre and 1 point on a share nine times in ten, but another choice of orbitals often changes a share by 10 to 60% of itself, and typically moves a centre by 0.1 eV, or by 0.3 for an early metal's d and 0.7 for a metal's p."}, "notes": ["Our DFT code projects the states on free atoms' orbitals, made orthogonal by Löwdin's method, and our own script averages over energy, so counts and shares are approximate.", "A shell's centre is the mean energy of the middle 80% of its filled states, over all its element's atoms, and its marks are the means around their 10% and 90% points. Its count includes its share of the bonds, so a formally empty shell has one too.", "What a shell has below the lowest energy that is counted, as in the 2s bands of N, O and F, is left out, so its count can be short.", "Energies are from the valence-band top, and states are counted down to −12 eV. A shell may have gaps between its marks, so its centre is a mean and needn't be a level. Weight in a distant band can pull a mark far out, and the centre too.", "The shares of the highest filled and the lowest empty state are means over any states that are degenerate with them. Those within 0.3 eV can differ, since a flatter band nearby can outweigh that state.", "The rest of the states lies in shells that aren't named, such as most elements' outer s, or in no orbital, as between the atoms. Most metals' empty p shells aren't projected on, so their neighbours' counts and shares take in part of that weight.", "The remaining notes are on the crystal's structure and ground state.", "In a crystal of molecules, the gap in r²SCAN+rVV10 was typically 35 to 45% narrower than by G₀W₀ in our tests."], "values": {"filled_shells": {"Fe 3d": {"electrons_per_atom": 6.7, "centre_eV": -0.59, "lower_mark_eV": -3.6, "upper_mark_eV": 0.0}, "H 1s": {"electrons_per_atom": 0.7, "centre_eV": -6.41, "lower_mark_eV": -9.7, "upper_mark_eV": -3.9}, "C 2p": {"electrons_per_atom": 2.7, "centre_eV": -5.51, "lower_mark_eV": -9.4, "upper_mark_eV": -2.0}, "O 2p": {"electrons_per_atom": 4.4, "centre_eV": -4.5, "lower_mark_eV": -8.4, "upper_mark_eV": -1.9}}, "shares_within_0.3_eV_of_the_valence_band_top_percent": {"Fe 3d": 80, "C 2p": 17, "O 2p": 1, "the rest": 1}, "shares_within_0.3_eV_of_the_conduction_band_bottom_percent": {"C 2p": 41, "Fe 3d": 39, "O 2p": 16, "H 1s": 1, "the rest": 3}, "shares_of_the_highest_filled_state_percent": {"Fe 3d": 81, "C 2p": 16, "O 2p": 1, "the rest": 1}, "shares_of_the_lowest_empty_state_percent": {"Fe 3d": 42, "C 2p": 39, "O 2p": 15, "H 1s": 1, "the rest": 4}}, "structure": {"cell": {"a": 6.989, "b": 19.58, "c": 9.064, "beta": 102.9}, "sites": [["Fe", "4a", -0.0021, 0.1362, -0.0019], ["H", "4a", 0.0184, 0.1496, 0.6912], ["H", "4a", 0.0555, 0.2626, 0.8618], ["H", "4a", 0.103, 0.3405, 0.346], ["H", "4a", 0.1817, 0.3401, 0.0617], ["H", "4a", 0.1853, 0.4219, 0.1465], ["H", "4a", 0.2161, 0.0471, 0.8604], ["H", "4a", 0.2375, 0.4706, 0.3801], ["H", "4a", 0.2834, 0.4111, 0.9845], ["H", "4a", 0.2473, 0.2727, 0.6019], ["H", "4a", 0.2736, 0.231, 0.1394], ["H", "4a", 0.3032, 0.0823, 0.6131], ["H", "4a", 0.3088, 0.1659, 0.5336], ["H", "4a", 0.4702, 0.4821, 0.6598], ["H", "4a", 0.4569, 0.0337, 0.4178], ["C", "4a", 0.0215, 0.1495, 0.3285], ["C", "4a", 0.1022, 0.1536, 0.8064], ["C", "4a", 0.122, 0.2137, 0.8971], ["C", "4a", 0.1669, 0.3948, 0.0391], ["C", "4a", 0.2058, 0.0996, 0.8945], ["C", "4a", 0.1959, 0.3624, 0.4461], ["C", "4a", 0.2373, 0.1975, 0.0424], ["C", "4a", 0.2668, 0.4309, 0.465], ["C", "4a", 0.2724, 0.3259, 0.5816], ["C", "4a", 0.2918, 0.1268, 0.0412], ["C", "4a", 0.3016, 0.1112, 0.5105], ["C", "4a", 0.3907, 0.0861, 0.1711], ["C", "4a", 0.3888, 0.4373, 0.6125], ["C", "4a", 0.3917, 0.372, 0.6862], ["C", "4a", 0.4687, 0.0882, 0.4412], ["O", "4a", 0.04, 0.2078, 0.3745], ["O", "4a", 0.1215, 0.0956, 0.4032], ["O", "4a", 0.4216, 0.0252, 0.1675], ["O", "4a", 0.4404, 0.1244, 0.2979]], "relaxed_in": "r²SCAN+rVV10", "starting_structure": "a measured one from the Crystallography Open Database"}, "ground_state": {"method": "r²SCAN+rVV10", "program": "our DFT code", "energy_above_hull_meV_per_atom": 222, "magnetic_order": "none"}, "notes_on_the_results": {"notes": ["The remaining notes are on the crystal's structure and ground state.", "Its volume ends 7% smaller than in the measured structure from which it began. The calculation leaves out thermal and zero-point expansion."]}, "run_times": {"this_property": ["Our DFT code, r²SCAN+rVV10 single point with density of states (68 atoms, 48 k-points, 567-point k-mesh for the density of states): 11 min on 16 vCPUs (Intel Xeon)."]}}